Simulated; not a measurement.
{"formula": "CsHgPdF5", "space_group": "Imma", "property": "refractive index and optical absorption", "method": {"name": "r²SCAN by independent particles, moved to HSE06's gap, without excitons, local fields, phonons or spin–orbit coupling", "program": "dft", "known_error": "In our tests on 54 crystals with direct gaps over 1.2 eV, it missed the refractive index measured below the gap by 3% on average, while Abbe numbers were about a quarter too high, and absorption near the edge was often only half the measured."}, "notes": ["If this gap lies between the filled and the empty d levels of Pd, excitations within that shell can absorb light far below it.", "The onsets share the error of HSE06's gap. We have no test on such crystals, and in our tests on nine compounds of Pd, Pt or Ir without moments, none an oxide, fluoride or chloride, HSE06 missed the measured gap by 0.3 eV on average, either way.", "The remaining notes are on the crystal's structure and ground state.", "In our tests on compounds of Rh, Ir, Pd, Pt or Au with oxygen or a halogen, the gap in r²SCAN was typically 30 to 50% narrower than HSE06's, which may itself be too wide."], "caution": "Some of these results are doubtful; see the notes after them.", "values": {"refractive_index_at_long_wavelengths": 1.68, "electronic_permittivity": 2.81, "refractive_index_at_589_nm": 1.71, "refractive_index_at_589_nm_by_polarisation": {"along a": 1.67, "along b": 1.74, "along c": 1.72}, "birefringence_at_long_wavelengths": 0.056, "birefringence_at_589_nm": 0.064, "abbe_number": null, "onset_of_direct_absorption_at_1_per_μm_eV": 3.75, "onset_above_band_gap_eV": 1.09, "onset_of_direct_absorption_at_10_per_μm_eV": 5.1, "direct_absorption_at_589_nm_per_μm": 0, "efficiency_of_an_ideal_solar_cell_0.5_μm_thick_by_direct_absorption_percent": 1.6}, "structure": {"cell": {"a": 6.825, "b": 8.027, "c": 10.769}, "sites": [["Cs", "4e", 0, 0.25, 0.6047], ["Hg", "4a", 0, 0, 0], ["Pd", "4c", 0.25, 0.25, 0.25], ["F", "4e", 0, 0.25, 0.9053], ["F", "16j", 0.2312, 0.0767, 0.3791]], "relaxed_in": "r²SCAN", "starting_structure": "a calculated one from the Open Quantum Materials Database"}, "ground_state": {"method": "r²SCAN", "program": "dft", "energy_above_hull_meV_per_atom": 19, "magnetic_order": "none"}, "notes_on_the_results": {"notes": ["Every transition is moved up by 1.42 eV, which makes the least direct gap 2.66 eV, as in HSE06. That is also its band gap.", "The transition across r²SCAN's least direct gap, at Γ, is forbidden or nearly so: its Kane energy 2|p|²/m is under 0.01 eV. No transition at that point up to 3.0 eV higher has a mean Kane energy of 1 eV.", "Direct absorption that is under 1 per μm, but can still matter in a thick piece, begins at the least direct gap of 2.66 eV.", "Some polarisation reaches 1 per μm at 3.19 eV, but from 3.30 to 3.61 eV none does, and only at 3.77 eV do they all. By axis, it is first reached at 3.62 eV along a, 3.74 eV along b and 3.19 eV along c. In between, the strongest absorption falls back to 0.46 per μm, at 3.42 eV.", "Up to 10 eV, the mean ε₂, smoothed by 0.1 eV, has peaks of 0.44 at 4.1 eV, 0.79 at 5.2 eV and 4.3 at 7.3 eV.", "The mean index rises by 0.0255 from 656 to 486 nm, for an Abbe number of 27.8, which doesn't count, since the crystal absorbs at or near those wavelengths.", "Sunlight (AM1.5G) offers 4.4 mA/cm² above the band gap of 2.66 eV, of which a film 500 nm thick on a mirror, with no reflection at its front, absorbs 0.7. With only the radiative loss of a perfect absorber with that gap, a film's efficiency would be 1.6%. That is as uncertain as the absorption near the edge.", "The shift exceeds the gap that it corrects, so the strength of the absorption near the edge is uncertain. If p, d or f levels of Hg form a band edge, spin–orbit coupling mixes them, which can brighten a weak or forbidden transition, though not one that parity forbids, and can shrink the spread between polarisations.", "A weaker band lies below the main absorption, and the onset at 1 per μm may be either's."]}, "run_times": {"this_property": ["HSE06 single point with band energies (16 atoms, 4×4×4 k-mesh, bands at 2 k-points): 14 s on 16 vCPUs (AMD EPYC).", "r²SCAN single point with independent-particle optics (16 atoms, 72 k-points, 36-point k-mesh for the optics, 151 bands, k·p interpolation between the k-points): 1.8 min on 4 vCPUs (Intel Xeon).", "r²SCAN single point with independent-particle optics (16 atoms, 72 k-points, 1 k-point for the optics, 33 empty bands): 25 s on 4 vCPUs (Intel Xeon).", "Together these used 13 vCPU-minutes."]}}